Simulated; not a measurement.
{"formula": "Zr2RuCu", "space_group": "P4/mmm", "property": "relaxed structure and formation energy", "method": {"name": "r²SCAN", "program": "dft", "known_error": "On alloys and other crystals with few anions or none in our tests, it missed measured formation enthalpies by 0.05 eV per atom and volumes by 1.5% on average. Its competing phases and elements may have used any of our builds. Put on one zero, their energies agreed within 0.13 meV per atom in nine of ten, but about one magnetic run in fifty ended in another state."}, "notes": ["A learned potential took the relaxation's first steps, and DFT finished it. No distortion of lower symmetry was looked for, except any that an order of spins or orbitals brings, so the crystal may be unstable against one.", "The hull is built from a list of measured and predicted phases of these elements, in the same method. Most of those were relaxed by a learned potential and then loosely by DFT, which in a few left the potential's cell as it was.", "In our tests the cohesive energies of 22 transition metals missed by 0.4 eV per atom on average, and a compound carries its elements' errors in proportion.", "The states at the Fermi level are averaged over about 0.1 eV.", "The formation energy is relative to ω-Zr (lower in r²SCAN than its usual form), hcp Ru and fcc Cu."], "values": {"formation_energy_eV_per_atom": -0.39, "energy_above_hull_meV_per_atom": 52, "cohesive_energy_eV_per_atom": 5.78, "band_gap_eV": 0.0, "states_at_fermi_level_per_eV_per_atom": 0.73, "unenhanced_sommerfeld_coefficient_mJ_per_K2_per_mol_of_atoms": 1.73, "density_g_per_cm3": 8.32, "volume_Å3_per_atom": 17.32, "magnetic_order": "none", "dimensions_of_bonding": 3, "is_polar": false, "nearest_neighbours_Å": {"Zr–Cu": 2.82, "Zr–Ru": 2.82}, "neighbours": {"Zr": "4 Ru at 2.82 Å, 4 Cu at 2.82 Å and 6 Zr (2 at 3.23 and 4 at 3.27 Å)", "Ru": "8 Zr at 2.82 Å, 2 Ru at 3.23 Å and 4 Cu at 3.27 Å", "Cu": "8 Zr at 2.82 Å, 2 Cu at 3.23 Å and 4 Ru at 3.27 Å"}, "lowest_mixture_of_other_formulas": [{"formula": "ZrRu", "space_group": "Pm-3m", "share_of_atoms": 0.5, "formation_energy_eV_per_atom": -0.72, "structure_is_from": "the Materials Project"}, {"formula": "Zr7Cu10", "space_group": "Cmce", "share_of_atoms": 0.327, "formation_energy_eV_per_atom": -0.183, "structure_is_from": "the Materials Project"}, {"formula": "Zr2Cu", "space_group": "I4/mmm", "share_of_atoms": 0.173, "formation_energy_eV_per_atom": -0.128, "structure_is_from": "the Materials Project"}], "energy_above_that_mixture_meV_per_atom": 52}, "structure": {"cell": {"a": 4.629, "c": 3.233}, "sites": [["Zr", "2e", 0, 0.5, 0.5], ["Ru", "1a", 0, 0, 0], ["Cu", "1c", 0.5, 0.5, 0]], "relaxed_in": "r²SCAN", "before_relaxation": {"source": "a calculated one from the Alexandria database", "space_group": "P4/mmm", "cell": {"a": 4.667, "c": 3.243}, "sites": [["Zr", "2e", 0, 0.5, 0.5], ["Ru", "1a", 0, 0, 0], ["Cu", "1c", 0.5, 0.5, 0]]}}, "notes_on_the_results": {"notes": ["Another structure of this formula, one built by analogy with a form of Zr₂OsCu, in space group Fm-3m, lies 15 meV per atom above the crystal.", "No lower state came from starting with parallel or opposed spins."]}, "run_times": {"relaxation_and_ground_state": ["The learned potential PET-MAD, first guess at the structure, which DFT may not use (4 atoms): 11 s on 4 vCPUs (Intel Xeon).", "r²SCAN single point, 16 runs: from 5 s (4 atoms, 448 k-points, light settings) to 25 s (8 atoms, 224 k-points, spin-polarised, light settings) on 4 vCPUs (AMD EPYC), summing to 3.1 min.", "r²SCAN relaxation (4 atoms, 512 k-points, 5 steps): 10 s on 4 vCPUs (AMD EPYC).", "r²SCAN relaxation (4 atoms, 3,000 k-points, 4 steps): 12 s on 16 vCPUs (AMD EPYC).", "r²SCAN single point with band energies (4 atoms, 600 k-points, bands at 282 k-points): 8 s on 4 vCPUs (AMD EPYC).", "Together these used 18 vCPU-minutes."]}}